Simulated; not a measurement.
{"formula": "Ba2As2O5", "space_group": "P2_1/c", "property": "relaxed structure and formation energy", "method": {"name": "r²SCAN", "program": "dft", "known_error": "On oxides and halides in our tests, it missed measured formation enthalpies by 0.07 eV per atom and volumes by 1% on average. Its competing phases and elements may have used any of our builds. Put on one zero, their energies agreed within 0.13 meV per atom in nine of ten, but about one magnetic run in fifty ended in another state."}, "notes": ["A learned potential took the relaxation's first steps, and DFT finished it. No distortion of lower symmetry was looked for, except any that an order of spins or orbitals brings, so the crystal may be unstable against one.", "The hull is built from a list of measured and predicted phases of these elements, in the same method. Most of those were relaxed by a learned potential and then loosely by DFT, which in a few left the potential's cell as it was.", "A label such as O1 counts that element's sites, in the structure's order.", "The formation energy is relative to bcc Ba, black As (not its usual form) and O₂ molecules.", "Our list of phases has no other structure of this formula, so none was compared.", "The gap in r²SCAN is typically 20 to 30% too narrow, by our tests."], "values": {"formation_energy_eV_per_atom": -2.231, "energy_above_hull_meV_per_atom": 93, "cohesive_energy_eV_per_atom": 4.9, "band_gap_eV": 3.38, "gap_is_direct": true, "least_direct_gap_eV": 3.38, "density_g_per_cm3": 5.24, "volume_Å3_per_atom": 17.78, "magnetic_order": "none", "dimensions_of_bonding": 3, "is_polar": false, "nearest_neighbours_Å": {"As–O": 1.75, "Ba–O": 2.66}, "neighbours": {"Ba": "8 O (7 at 2.66 to 2.89 and 1 at 3.39 Å) and 3 As (1 at 3.40, 1 at 3.49 and 1 at 3.50 Å) [1 more O at 3.59 Å]", "As": "3 O (2 at 1.75 and 1 at 1.88 Å) and 3 Ba (1 at 3.40, 1 at 3.49 and 1 at 3.50 Å)", "O1": "2 As at 1.88 Å (180° apart) and 2 Ba at 2.89 Å", "O2": "1 As at 1.75 Å and 3 Ba (1 at 2.66 and 2 at 2.79 Å)", "O3": "1 As at 1.75 Å and 4 Ba (3 at 2.76 to 2.88 and 1 at 3.39 Å)"}, "shortest_distances_of_other_pairs_Å": {"Ba–Ba": 3.83}, "lowest_mixture_of_other_formulas": [{"formula": "Ba3(AsO4)2", "space_group": "R-3m", "share_of_atoms": 0.903, "formation_energy_eV_per_atom": -2.524, "structure_is_from": "the Materials Project"}, {"formula": "Ba3As14", "space_group": "P2_1/c", "share_of_atoms": 0.079, "formation_energy_eV_per_atom": -0.571, "structure_is_from": "the Materials Project"}, {"formula": "As", "share_of_atoms": 0.018}], "energy_above_that_mixture_meV_per_atom": 93}, "structure": {"cell": {"a": 6.857, "b": 7.375, "c": 6.328, "beta": 90.42}, "sites": [["Ba", "4e", 0.3407, 0.0614, 0.2611], ["As", "4e", 0.1525, 0.6016, 0.2837], ["O", "2a", 0, 0, 0], ["O", "4e", 0.2865, 0.0856, 0.697], ["O", "4e", 0.3365, 0.7019, 0.4375]], "relaxed_in": "r²SCAN", "before_relaxation": {"source": "a guess, made by putting other elements into another crystal's structure, and relaxing or resizing it with learned potentials", "space_group": "P2_1/c", "cell": {"a": 6.86, "b": 7.354, "c": 6.325, "beta": 91.2}, "sites": [["Ba", "4e", 0.3418, 0.0598, 0.2605], ["As", "4e", 0.1497, 0.5998, 0.2804], ["O", "2a", 0, 0, 0], ["O", "4e", 0.2835, 0.0884, 0.6952], ["O", "4e", 0.3353, 0.7026, 0.4339]]}}, "notes_on_the_results": {"notes": ["Through its 8 O, Ba shares faces with 3 Ba, edges with 3 Ba and 2 As, and corners with 3 Ba and 5 As. Through its 3 O, As shares edges with 2 Ba, and corners with 5 Ba and 1 As (As–O–As 180°).", "The relaxed crystal is itself among the listed phases, one built by analogy with a form of Ba₂Bi₂O₅.", "No moments survive from a start with parallel spins.", "The band gap is direct, at the zone-boundary point k = (0.5, 0, 0). Here k is in the reciprocal axes of the conventional cell."]}, "run_times": {"relaxation_and_ground_state": ["The learned potential PET-MAD, first guess at the structure, which DFT may not use (18 atoms): 18 s on 4 vCPUs (AMD EPYC).", "r²SCAN single point (18 atoms, 36 k-points, spin-polarised): 24 s on 4 vCPUs (AMD EPYC).", "r²SCAN single point (18 atoms, 128 k-points): 11 s on 16 vCPUs (AMD EPYC).", "r²SCAN relaxation (18 atoms, 36 k-points, 6 steps): 11 s on 16 vCPUs (AMD EPYC).", "r²SCAN single point with band energies (18 atoms, 36 k-points, bands at 73 k-points): 16 s on 16 vCPUs (AMD EPYC).", "r²SCAN single point with band energies (18 atoms, 36 k-points, bands at 5 k-points): 12 s on 4 vCPUs (AMD EPYC).", "Together these used 14 vCPU-minutes."]}}